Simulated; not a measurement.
{"formula": "Cs2TcCl5F", "space_group": "I4mm", "property": "relaxed structure and formation energy", "method": {"name": "r²SCAN+rVV10", "program": "dft"}, "notes": ["A learned potential took the relaxation's first steps, and DFT finished it. No distortion of lower symmetry was looked for, except any that an order of spins or orbitals brings, so the crystal may be unstable against one.", "The hull is built from a list of measured and predicted phases of these elements, in the same method. Most of those were relaxed by a learned potential and then loosely by DFT, which in a few left the potential's cell as it was.", "In our tests the cohesive energies of 22 transition metals missed by 0.4 eV per atom on average, and a compound carries its elements' errors in proportion.", "The density takes Tc's mass number as 98.", "A label such as Cl1 counts that element's sites, in the structure's order.", "The formation energy is relative to bcc Cs, hcp Tc, Cl₂ molecules and F₂ molecules.", "Our list of phases has no other structure of this formula, so none was compared.", "Technetium has no stable isotope, so this crystal is radioactive.", "Its gap is called direct or indirect in the zone of the magnetic cell, which is twice as large as the crystal's primitive cell and folds its bands.", "Without a U, the gap in r²SCAN+rVV10 of a compound with moments on an open d shell can be several times too narrow.", "r²SCAN+rVV10 can choose the wrong magnetic order, or give one to a crystal that really has none."], "structure": {"cell": {"a": 7.064, "c": 10.214}, "sites": [["Cs", "4b", 0, 0.5, 0], ["Tc", "2a", 0, 0, 0.2494], ["Cl", "2a", 0, 0, 0.0178], ["Cl", "8c", 0.2369, 0.2369, 0.2514], ["F", "2a", 0, 0, 0.4391]], "relaxed_in": "r²SCAN+rVV10", "before_relaxation": {"source": "a calculated one from the Alexandria database", "space_group": "I4mm", "cell": {"a": 7.376, "c": 10.531}, "sites": [["Cs", "4b", 0, 0.5, 0], ["Tc", "2a", 0, 0, 0.2493], ["Cl", "2a", 0, 0, 0.0238], ["Cl", "8c", 0.2285, 0.2285, 0.2516], ["F", "2a", 0, 0, 0.4361]]}}, "values": {"formation_energy_eV_per_atom": -1.961, "energy_above_hull_meV_per_atom": 22, "cohesive_energy_eV_per_atom": 3.7, "band_gap_eV": 2.15, "gap_is_direct": true, "least_direct_gap_eV": 2.15, "density_g_per_cm3": 3.65, "volume_Å3_per_atom": 28.31, "magnetic_order": "antiferromagnetic", "kind_of_order_is_decided_in_this_method": true, "net_moment_μB_per_formula_unit": 0.0, "dimensions_of_bonding": 3, "is_polar": true, "nearest_neighbours_Å": {"Tc–F": 1.94, "Tc–Cl": 2.37, "Cs–Cl": 3.54}, "neighbours": {"Cs": "10 Cl (2 at 3.54, 4 at 3.56 and 4 at 3.58 Å) and 2 F at 3.59 Å [CsCl₁₀F₂ cuboctahedron]", "Tc": "1 F at 1.94 Å and 5 Cl at 2.37 Å [TcFCl₅ octahedron]", "Cl1": "1 Tc at 2.37 Å and 4 Cs at 3.54 Å", "Cl2": "1 Tc at 2.37 Å and 4 Cs (2 at 3.56 and 2 at 3.58 Å)", "F": "1 Tc at 1.94 Å and 4 Cs at 3.59 Å"}, "lowest_mixture_of_other_formulas": [{"formula": "Cs2TcCl6", "space_group": "Fm-3m", "share_of_atoms": 0.833, "formation_energy_eV_per_atom": -1.794, "structure_is_from": "the Materials Project"}, {"formula": "Cs2TcF6", "space_group": "P-3m1", "share_of_atoms": 0.167, "formation_energy_eV_per_atom": -2.925, "structure_is_from": "the Materials Project"}], "energy_above_that_mixture_meV_per_atom": 22}, "notes_on_the_results": {"on_the_method": {"known_error": "On compounds with a large volume per atom in our tests, it missed measured formation enthalpies by 0.06 eV per atom and volumes by 1.7% on average. Its competing phases and elements may have used any of our builds. Put on one zero, their energies agreed within 0.13 meV per atom in nine of ten, but about one magnetic run in fifty ended in another state."}}, "run_times": {"relaxation_and_ground_state": ["The learned potential PET-MAD, first guess at the structure, which DFT may not use (9 atoms): 10 s on 4 vCPUs (AMD EPYC).", "r²SCAN+rVV10 single point, 9 runs: from 6 s (9 atoms, 3×3×3 k-mesh, light settings) to 35 s (18 atoms, 16 k-points, spin-polarised, light settings) on 4 vCPUs, summing to 2.6 min.", "r²SCAN+rVV10 single point (18 atoms, 72 k-points, spin-polarised): 22 s on 16 vCPUs (Intel Xeon).", "r²SCAN+rVV10 relaxation (9 atoms, 75 k-points, spin-polarised, 5 steps): 12 s on 16 vCPUs (Intel Xeon).", "r²SCAN+rVV10 single point with band energies, 2 runs (18 atoms, 72 k-points, spin-polarised): 16 s (bands at 25 k-points) and 27 s (bands at 43 k-points) on 16 vCPUs (AMD EPYC).", "Together these used 32 vCPU-minutes."]}}